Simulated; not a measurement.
{"formula": "Ga2TeSeS", "space_group": "Cc", "property": "Pockels effect", "method": {"name": "r²SCAN perturbation theory for χ⁽²⁾, the Raman tensors and the Born charges, and r²SCAN+rVV10 finite displacements for the vibrations at Γ, in a clamped cell at 0 K and at low optical frequency", "program": "The DFT code, with our own scripts for combining those by Veithen, Gonze and Ghosez's formula", "known_error": "In our tests on ten bulk crystals with gaps over 1.5 eV in r²SCAN, a main entry was typically 16% from the measured one and 0.6 to 1.3 times it, but three or four times off against films of AlN and GaN, and other entries were rougher."}, "notes": ["r is in Voigt's notation, with x along a, y along b and z normal to both. Symmetry gives the entries that aren't listed, and all change sign in the inverted crystal.", "Each largest value is over all polarisations of the light and directions of the field. The field's sense, which isn't given, is the one that makes r positive, and its parts' signs follow that.", "A field E changes the refractive index n by −n³rE/2.", "The electrons' and the ions' parts are given for the six largest entries only.", "The values leave out spin–orbit coupling.", "The remaining notes are on the crystal's structure and ground state.", "The gap in r²SCAN+rVV10 is typically 20 to 30% too narrow, by our tests."], "structure": {"cell": {"a": 11.7, "b": 6.903, "c": 7.631, "beta": 121.27}, "sites": [["Ga", "4a", 0, 0.0535, 0], ["Ga", "4a", 0.1623, 0.386, 0.5061], ["Te", "4a", 0.0105, 0.4183, 0.1072], ["Se", "4a", 0.3606, 0.412, 0.1233], ["S", "4a", 0.1977, 0.0896, 0.6377]], "relaxed_in": "r²SCAN+rVV10", "starting_structure": "a calculated one from the Open Quantum Materials Database"}, "values": {"largest_r_pm_per_V": 4.64, "largest_n3r_pm_per_V": 84.2, "largest_n3r_over_the_permittivity_along_the_field_pm_per_V": 6.94, "of_the_largest_r": {"light_polarised": "at θ = 79° from z and φ = 180° from x", "field": "at θ = 43° from z and φ = 180° from x", "electrons_part_pm_per_V": 1.71, "ions_part_pm_per_V": 2.93, "clamped_permittivity_along_the_field": 13.2, "vibrations_that_give_most": [{"frequency_cm-1": 86, "part_pm_per_V": 2.56, "kinetic_energy": "40% on S, 24% on Ga, 18% on Te and 17% on Se"}, {"frequency_cm-1": 161, "part_pm_per_V": -1.03, "kinetic_energy": "45% on Ga, 26% on Te, 19% on S and 11% on Se"}, {"frequency_cm-1": 51, "part_pm_per_V": 0.55, "kinetic_energy": "38% on Ga, 32% on Te, 17% on S and 13% on Se"}]}, "of_the_largest_n3r_over_the_permittivity": {"light_polarised": "at θ = 1° from z and φ = 180° from x", "field": "at θ = 18° from z and φ = 0° from x", "refractive_index": 2.684, "r_pm_per_V": 3.85, "electrons_part_pm_per_V": 2.69, "ions_part_pm_per_V": 1.16, "clamped_permittivity_along_the_field": 10.7, "vibrations_that_give_most": [{"frequency_cm-1": 161, "part_pm_per_V": 0.62, "kinetic_energy": "45% on Ga, 26% on Te, 19% on S and 11% on Se"}, {"frequency_cm-1": 187, "part_pm_per_V": -0.52, "kinetic_energy": "54% on Ga and 38% on Te"}]}, "r_pm_per_V": {"r33": 4.2, "r13": -3.43, "r11": 2.7, "r23": -1.76, "r51": -1.53, "r42": -1.41, "r21": 0.71, "r53": 0.66, "r62": 0.53, "r31": -0.4}, "electrons_parts_pm_per_V": {"r33": 2.77, "r13": -1.17, "r11": 0.87, "r23": -1.4, "r51": -1.08, "r42": -1.31}, "ions_parts_pm_per_V": {"r33": 1.43, "r13": -2.26, "r11": 1.83, "r23": -0.35, "r51": -0.45, "r42": -0.1}, "refractive_indices_for_light_polarised": {"at θ = 63° from z and φ = 0° from x": 2.572, "along b": 2.606, "at θ = 27° from z and φ = 180° from x": 2.714}}, "ground_state": {"method": "r²SCAN+rVV10", "program": "dft", "energy_above_hull_meV_per_atom": 37, "magnetic_order": "none"}, "notes_on_the_results": {"notes": ["The electrons' response keeps r²SCAN's own gap, which is about 2.1 eV on its k-mesh, though a mesh can miss the band edges. The cell is clamped, as above its acoustic resonances, so the part that a piezoelectric strain adds is left out.", "The product n³r is largest for about the same light and field as r."]}, "run_times": {"this_property": ["r²SCAN DFPT Raman tensors and χ⁽²⁾ with their ground state (10 atoms, 48 k-points, 180-point k-mesh for the density and further k-points of its own for the field's response): 4.1 min on 16 vCPUs (AMD EPYC).", "r²SCAN+rVV10 finite-difference Γ-point phonons with their ground state (10 atoms, 60 k-points): 1.9 min on 16 vCPUs (AMD EPYC).", "r²SCAN DFPT permittivity and Born charges with their ground state (10 atoms, 60 k-points, further k-points of its own for the field's response): 32 s on 16 vCPUs (AMD EPYC).", "Together these used 1.7 vCPU-hours."]}}